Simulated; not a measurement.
{"formula": "C11H16O5", "space_group": "P-1", "property": "refractive index and optical absorption", "method": {"name": "r²SCAN+rVV10 by independent particles, moved to HSE06's gap, without excitons, local fields, phonons or spin–orbit coupling", "program": "dft", "known_error": "In our tests on three crystals of molecules or rare-gas atoms the refractive index was 6 to 9% too high, partly because their relaxed cells are denser than the measured ones."}, "notes": ["The onsets rest on HSE06's gap, which is too narrow in such crystals, and leave out excitons, which lower a real edge and so take back much of that error, or reverse it. In our two tests, that gap lay 0.3 and 0.4 eV above the measured edge of absorption.", "Coordinates of k are in the reciprocal axes of the conventional cell.", "The remaining notes are on the crystal's structure and ground state.", "In a crystal of molecules, the gap in r²SCAN+rVV10 was typically 35 to 45% narrower than by G₀W₀ in our tests."], "values": {"refractive_index_at_long_wavelengths": 1.6, "electronic_permittivity": 2.55, "refractive_index_at_589_nm": 1.61, "refractive_index_at_589_nm_by_polarisation": {"at 9° from b": 1.57, "at 43° from c": 1.61, "at 23° from a": 1.65}, "birefringence_at_long_wavelengths": 0.076, "birefringence_at_589_nm": 0.08, "abbe_number": 65, "onset_of_direct_absorption_at_1_per_μm_eV": 5.37, "onset_above_band_gap_eV": 0.16, "onset_of_direct_absorption_at_10_per_μm_eV": 7.29, "direct_absorption_at_589_nm_per_μm": 0, "efficiency_of_an_ideal_solar_cell_0.5_μm_thick_by_direct_absorption_percent": 0.0}, "structure": {"cell": {"a": 7.787, "b": 8.056, "c": 9.343, "alpha": 109.18, "beta": 107.93, "gamma": 93.87}, "sites": [["C", "2i", 0.0123, 0.1176, 0.2123], ["C", "2i", 0.0448, 0.7155, 0.8208], ["C", "2i", 0.0714, 0.1798, 0.3937], ["C", "2i", 0.1232, 0.4372, 0.2581], ["C", "2i", 0.2278, 0.4682, 0.4361], ["C", "2i", 0.2479, 0.4206, 0.1592], ["C", "2i", 0.259, 0.2962, 0.4723], ["C", "2i", 0.2582, 0.3493, 0.8972], ["C", "2i", 0.2742, 0.8963, 0.3126], ["C", "2i", 0.3198, 0.0565, 0.2698], ["C", "2i", 0.4649, 0.035, 0.1921], ["H", "2i", 0.0721, 0.5604, 0.2567], ["H", "2i", 0.1018, 0.7493, 0.951], ["H", "2i", 0.1017, 0.9967, 0.8492], ["H", "2i", 0.1523, 0.6769, 0.7705], ["H", "2i", 0.1481, 0.5364, 0.5077], ["H", "2i", 0.1618, 0.283, 0.7738], ["H", "2i", 0.1808, 0.9158, 0.3806], ["H", "2i", 0.2094, 0.7796, 0.2012], ["H", "2i", 0.311, 0.3309, 0.6029], ["H", "2i", 0.3248, 0.4817, 0.9152], ["H", "2i", 0.3606, 0.5564, 0.4811], ["H", "2i", 0.3636, 0.2704, 0.9237], ["H", "2i", 0.3991, 0.8681, 0.386], ["H", "2i", 0.4196, 0.9139, 0.0834], ["H", "2i", 0.4066, 0.9732, 0.7229], ["H", "2i", 0.488, 0.1512, 0.1603], ["O", "2i", 0.0331, 0.8316, 0.5351], ["O", "2i", 0.1509, 0.362, 0.9997], ["O", "2i", 0.162, 0.0808, 0.1563], ["O", "2i", 0.3915, 0.2162, 0.4096], ["O", "2i", 0.4135, 0.4659, 0.2136]], "relaxed_in": "r²SCAN+rVV10", "starting_structure": "a measured one from the Crystallography Open Database"}, "ground_state": {"method": "r²SCAN+rVV10", "program": "dft", "energy_above_hull_meV_per_atom": 198, "magnetic_order": "none"}, "notes_on_the_results": {"notes": ["Every transition is moved up by 1.33 eV, which makes the least direct gap 5.24 eV, as in HSE06. The band gap in HSE06 is 5.21 eV, and without phonons nothing is absorbed between the two.", "The transition across r²SCAN+rVV10's least direct gap, at the zone-boundary point k = (0, 0.5, −0.5), is forbidden or nearly so: its Kane energy 2|p|²/m is under 0.01 eV. The first transition at that point whose mean Kane energy is 1 eV or more lies 2.40 eV higher.", "Some polarisation reaches 1 per μm at 5.28 eV, and each has done so by 6.07 eV. But they don't all reach it at once until 6.99 eV.", "Up to 12 eV, the mean ε₂, smoothed by 0.1 eV, has 5 peaks, of which the lowest in energy and the most prominent are 0.22 at 6.3 eV, 1.2 at 7.7 eV, 1.9 at 8.2 eV and 1.6 at 10.2 eV.", "The remaining notes are on the crystal's structure and ground state.", "Its volume ends 5% smaller than in the measured structure from which it began. The calculation leaves out thermal and zero-point expansion."]}, "run_times": {"this_property": ["HSE06 single point with band energies (64 atoms, 12 k-points, bands at 7 k-points): 55 s on 16 vCPUs (Intel Xeon).", "r²SCAN+rVV10 single point with independent-particle optics (64 atoms, 36 k-points, 228 bands, k·p interpolation between the k-points): 70 s on 16 vCPUs (Intel Xeon).", "r²SCAN+rVV10 single point with independent-particle optics (64 atoms, 36 k-points, 1 k-point for the optics, 91 empty bands): 56 s on 16 vCPUs (Intel Xeon).", "Together these used 48 vCPU-minutes."]}}